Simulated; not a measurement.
{"formula": "Ca4GeP4", "space_group": "P4_2/nmc", "property": "point defect", "of": {"defect": "Sb on Ge's site"}, "method": {"name": "r²SCAN supercell at one k-point, searched from several starting structures in PBEsol, corrected for its size, and set against HSE06's band edges", "program": "VASP 6.6.1, with our DFT code for the band edges and the permittivity, and pydefect 0.10.1 for the correction"}, "notes": ["Only the nearest neighbours are listed, so longer bonds may be left out."], "caution": "Some of these results are doubtful; see the notes after them.", "values": {"host_band_gap_eV": 0.81, "stable_charges": [1, 0], "further_charges_may_be_stable": true, "transition_levels": [{"charges": "+1/0", "above_valence_band_eV": null, "below_conduction_band_eV": null}], "formation_energy_with_fermi_level_at_valence_band_top_eV": {"+1": 1.22, "0": null}, "formation_energy_with_fermi_level_in_mid_gap_eV": 1.62, "growth_for_these_energies": {"favours_the_defect": "most", "chemical_potentials_from_elements_at_0_K_eV": {"Sb": -0.46, "Ge": 0.0}, "in_equilibrium_with": ["the phases into which the crystal would decompose, in its place", "elemental Ge", "solid CaP from the Materials Project", "solid Ca₅Sb₄ (structure by analogy)", "solid Ca₃Ge₂P₄ from the Materials Project"]}}, "structure": {"origin_choice": 2, "cell": {"a": 8.295, "c": 6.191}, "sites": [["Ca", "8g", 0.25, 0.0184, 0.5696], ["Ge", "2a", 0.75, 0.25, 0.75], ["P", "8g", 0.25, 0.517, 0.0369]], "relaxed_in": "r²SCAN", "starting_structure": "a calculated one from the Alexandria database"}, "ground_state": {"method": "r²SCAN", "program": "our DFT code", "energy_above_hull_meV_per_atom": 26, "magnetic_order": "none"}, "notes_on_the_results": {"notes": ["Charges from +1 to −1 were calculated, in a supercell of 54 atoms whose images lie 10.4 Å apart. There, at one mean-value k-point, away from Γ, VASP relaxed ten defect structures with PBEsol, and then, with r²SCAN, the best at each charge that the defect held. A relaxation stops, often at its first step in the second functional, once it is predicted to gain under 4 meV more in the first or 8 meV in the second, and that gain is counted. One that runs out of steps may have up to 50 meV left. The size correction (after Kumagai and Oba) uses a static permittivity of 15.6 to 17.4 by axis, from our DFT code's perturbation theory with r²SCAN. That functional gives this crystal a direct gap of only 0.42 eV, so the permittivity is a rough one, from a coarse k-mesh that avoids the points of high symmetry.", "Aligned by the mean electrostatic potential, HSE06's valence-band top lies 0.26 eV below r²SCAN's, and its conduction-band bottom 0.12 eV above r²SCAN's, whose gap is 0.43 eV with the supercell's settings. Unless it is said below, a deep level stays put while those edges move, so its depth changes by that edge's shift.", "The level (+1/0) isn't settled: at a charge of 0, not every starting structure settled in the search for a distortion that traps its electron. It isn't known whether the defect can turn negative.", "At a charge of +1, it has 4 P at 2.45 Å, where Ge had 4 P at 2.34 Å.", "These energies put the crystal 21 meV per atom above its competing phases of other formulas, which is within the functional's error, so it is taken as level with them, which narrows the chemical potentials' range or fixes them.", "At a charge of −1 the extra electrons spread widely from each of the search's usual starting structures that settled in PBEsol, whose conduction band lies too low. So four distorted starting structures were relaxed again at a k-point where that band lies 0.66 eV higher. The lowest structure that kept those electrons localised wasn't the best at that charge back at the usual k-point. A DX centre isn't ruled out.", "These further numbers aren't settled. By r²SCAN's own states, at +1, 0 and −1, (+1/0) lies 0.12 eV inside the conduction band. A carrier in a wide orbital is counted from its band edge there, and moves with it from r²SCAN to HSE06. The energy of so spread an electron depends on the cell. At its one k-point, the perfect crystal's lowest empty level lies 0.37 eV above the conduction-band bottom.", "These numbers aren't settled, and are only for information. With the Fermi level at the valence-band top, the formation energy came out at 1.99 eV or less at a charge of 0. A bound isn't a run's energy, but that of the next charge with a weakly bound carrier added.", "With the Fermi level at the valence-band top, the formation energy is 3.25 eV at a charge of −1. By these runs that charge is never stable, and in a larger cell the defect may not keep it.", "The remaining notes are on the crystal's structure and ground state.", "The crystal lies 26 meV per atom above another structure of this formula, one built by analogy with a form of Ca₄SiP₄, in space group P-43n.", "In r²SCAN, a gap as narrow as this crystal's is often half the real one, or less."], "on_the_method": {"known_error": "Twenty donors' levels were 0.15 eV from measured ones on average, but the seven deeper than 0.1 eV were 0.4 off and the worst 1.4; formation energies were 0.5 eV off for Schottky and Frenkel pairs, nearly all in halides, and a like calculation of neutral oxygen vacancies was 0.8 eV off."}}, "run_times": {"this_property": ["Our DFT code, r²SCAN single point (18 atoms, 24 k-points): 12 s on 4 vCPUs (AMD EPYC).", "Our DFT code, HSE06 single point with band energies (18 atoms, 54 k-points, bands at 2 k-points): 2.9 min on 16 vCPUs (AMD EPYC).", "Our DFT code, r²SCAN single point with band energies (18 atoms, 54 k-points, bands at 4 k-points): 13 s on 4 vCPUs (AMD EPYC).", "Our DFT code, r²SCAN DFPT permittivity and Born charges with their ground state (18 atoms, 36 k-points): 2.4 min on 16 vCPUs (AMD EPYC).", "Our DFT code, r²SCAN DFPT Γ-point phonons with their ground state (18 atoms, 36 k-points): 11 min on 16 vCPUs (AMD EPYC).", "pydefect, finite-size charge corrections, 11 runs: 2 s each on 4 vCPUs (AMD EPYC), summing to 22 s.", "Its runs, timed or not, include those on the perfect crystal, and any on an element, but not those behind its hull of competing phases."]}}